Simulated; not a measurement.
{"formula": "CdAl2Te4", "space_group": "I-4", "property": "band gap under pressure", "method": {"name": "r²SCAN+rVV10, from cells of slightly less and more volume with the shape and atoms relaxed, at 0 K", "program": "dft", "known_error": "In our tests of r²SCAN on nine mostly stiff crystals without moments, the gap's dE/d ln V was on average 1.0 eV from the measured one and its dE/dP 7 meV per GPa, though a soft crystal's error per GPa can be many times that."}, "notes": ["The slopes leave out spin–orbit coupling, which can change them.", "The remaining notes are on the crystal's structure and ground state.", "The gap in r²SCAN+rVV10 is typically 20 to 30% too narrow, by our tests.", "With spin–orbit coupling a gap in r²SCAN+rVV10 is usually too narrow, so it needn't be nearer the real one than the gap without."], "caution": "Some of these results are doubtful; see the notes after them.", "values": {"gap_slope_with_pressure_meV_per_GPa": null, "gap_slope_with_log_volume_eV": null, "least_direct_gap_slope_with_log_volume_eV": null, "hydrostatic_bulk_modulus_GPa": 33.1}, "structure": {"cell": {"a": 6.193, "c": 11.782}, "sites": [["Cd", "2a", 0, 0, 0], ["Al", "2b", 0, 0, 0.5], ["Al", "2c", 0, 0.5, 0.25], ["Te", "8g", 0.2261, 0.2455, 0.6378]], "relaxed_in": "r²SCAN+rVV10", "starting_structure": "a calculated one from the Materials Project"}, "ground_state": {"method": "r²SCAN+rVV10", "program": "dft", "energy_above_hull_meV_per_atom": 0, "band_gap_eV": 2.22, "band_gap_with_spin_orbit_eV": 1.96, "magnetic_order": "none"}, "notes_on_the_results": {"notes": ["With 2% less and more volume (steps of 0.02 in ln V), and the shape and atoms relaxed, the pressure changes by +0.69 and −0.63 GPa, which is a bulk modulus of 33.1 GPa. Each 1% of volume changes a by 0.38% and c by 0.24%.", "The r²SCAN+rVV10 gap changes by −42 meV when squeezed and by −49 meV when stretched. Those make no single slope. The squeezed side alone gives a dE/d ln V of 2.12 eV and the stretched side −2.46, and neither counts as a result.", "The least direct gap changes by +41 meV when squeezed and by −49 meV when stretched. Those make no single slope. The squeezed side alone gives a dE/d ln V of −2.04 eV and the stretched side −2.46, and neither counts as a result."]}, "run_times": {"this_property": ["r²SCAN+rVV10 relaxation in a fixed cell, 5 runs (7 atoms, 200 k-points): from 12 s to 17 s (both of those: 3 steps) on 16 vCPUs (AMD EPYC), summing to 72 s.", "r²SCAN+rVV10 single point with band energies, 3 runs (7 atoms): from 14 s (36 k-points, bands at 37 k-points) to 16 s (4×4×4 k-mesh, bands at 37 k-points) on 4 vCPUs (AMD EPYC), summing to 46 s.", "Together these used 22 vCPU-minutes."]}}